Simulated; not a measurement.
{"formula": "Ba3In2Sn4", "space_group": "C2/m", "property": "plasma frequency and Fermi velocity", "method": {"name": "r²SCAN", "program": "The DFT code and BoltzTraP2 26.3.1", "known_error": "In our tests on 28 metals, its plasma frequencies missed the measured ones by 13% in the median and were mostly too high, most of all in the magnets Fe and FeSn, at 1.7 and 2.6 times the measured."}, "notes": ["BoltzTraP2 interpolated the bands from 1602 irreducible k-points. The sums over the Fermi surface are at 300 K, without spin–orbit coupling. The plasma frequency is Drude's, unscreened. All electrons are taken to have one mean free path λ, which isn't calculated. Correlations that make electrons heavier are left out."], "caution": "Some of these results are doubtful; see the notes after them.", "structure": {"cell": {"a": 13.831, "b": 4.776, "c": 10.07, "beta": 110.71}, "sites": [["Ba", "2a", 0, 0, 0], ["Ba", "4i", 0.3884, 0, 0.3195], ["In", "4i", 0.2975, 0, 0.6593], ["Sn", "4i", 0.1011, 0, 0.3927], ["Sn", "4i", 0.2952, 0, 0.9548]], "relaxed_in": "r²SCAN", "starting_structure": "a calculated one from the Alexandria database"}, "values": {"plasma_frequency_eV": 1.23, "rms_fermi_velocity_1e5_m_per_s": 3.89, "resistivity_times_mean_free_path_1e-16_ohm_m2": 135, "lowest_plasma_frequency_eV": 0.9, "highest_plasma_frequency_eV": 1.45, "resistivity_times_mean_free_path_along_best_axis_1e-16_ohm_m2": 105, "resistivity_times_mean_free_path_along_worst_axis_1e-16_ohm_m2": 218}, "ground_state": {"method": "r²SCAN", "program": "dft", "energy_above_hull_meV_per_atom": 20, "magnetic_order": "none"}, "notes_on_the_results": {"notes": ["The plasma frequency is 1.45 eV at 20° from [10−1], 1.26 along b and 0.90 along [101], with a root mean square of 1.23. On their own k-mesh, these sums have 0.13 states per eV and atom at the Fermi level.", "The resistivity times λ is 105 × 10⁻¹⁶ Ω m² at 20° from c, 123 along b and 218 at 20° from the normal to the bc plane, with a harmonic mean of 135.", "In this method it has few carriers, whose number rests on a slight overlap of the bands, so these figures are only rough."]}, "run_times": {"this_property": ["r²SCAN single point with band energies, 7 runs (9 atoms, 144 k-points): from 8 s (bands at 69 k-points) to 60 s (bands at 1,602 k-points) on 16 vCPUs (AMD EPYC), summing to 2.8 min.", "BoltzTraP2, band interpolation and Boltzmann transport, 4 runs (9 atoms): from 2 s (5 bands, 69 irreducible k-points) to 15 s (6 bands, 1,602 irreducible k-points) on 4 vCPUs (AMD EPYC), summing to 22 s.", "Together these used 45 vCPU-minutes."]}}